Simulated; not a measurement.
{"formula": "ZrNBr", "space_group": "R-3m", "property": "point defect", "of": {"defect": "O on N's site"}, "method": {"name": "HSE06 supercell at one k-point, with the atoms held where r²SCAN+rVV10 left them after a search in PBEsol, and corrected for its size", "program": "VASP 6.6.1, with our DFT code for the band gap and the permittivities, and pydefect 0.10.1 for the correction"}, "notes": ["Charges from +1 to −1 were calculated, in a supercell of 48 atoms whose images lie 9.6 Å apart. There, at one mean-value k-point, away from Γ, VASP relaxed ten defect structures with PBEsol, and then, with r²SCAN+rVV10, the best at each charge that the defect held. A relaxation stops, often at its first step in the second functional, once it is predicted to gain under 4 meV more in the first or 8 meV in the second, and that gain is counted. One that runs out of steps may have up to 50 meV left. The size correction (after Kumagai and Oba) uses a static permittivity of 5.9 to 14.4 by axis.", "Only the nearest neighbours are listed, so longer bonds may be left out.", "A shallow level's depth isn't the hybrid's own, since the model takes its mass and permittivity from the study in r²SCAN.", "The remaining notes are on the crystal's structure and ground state.", "The gap in r²SCAN+rVV10 is typically 20 to 30% too narrow, by our tests."], "caution": "Some of these results are doubtful; see the notes after them.", "values": {"host_band_gap_eV": 2.37, "stable_charges": [1, 0], "transition_levels": [{"charges": "+1/0", "above_valence_band_eV": 2.27, "below_conduction_band_eV": 0.1, "kind": "shallow donor"}]}, "structure": {"cell": {"a": 3.641, "c": 29.342}, "sites": [["Zr", "6c", 0, 0, 0.1224], ["N", "6c", 0, 0, 0.1961], ["Br", "6c", 0, 0, 0.3884]], "relaxed_in": "r²SCAN+rVV10", "starting_structure": "a calculated one from the Materials Project"}, "ground_state": {"method": "r²SCAN+rVV10", "program": "our DFT code", "energy_above_hull_meV_per_atom": 0, "magnetic_order": "none"}, "notes_on_the_results": {"notes": ["VASP then ran HSE06 on two of the defect's structures and on the perfect cell, with the atoms held. Those are the states that were stable in r²SCAN or might become so, and the hybrid hasn't tested any other charge. The valence-band top is the perfect cell's highest level, moved by r²SCAN's step from its k-point to the true top, and the gap of 2.4 eV is HSE06's by our DFT code.", "As the Fermi level rises through the gap, the defect's charge goes from +1 to 0. (+1/0) is shallow: no deeper state of its electron was found, and a hydrogen-like model with a calculated band mass of 0.81 free-electron masses binds it by roughly 0.097 eV. No negative state was found to be stable in the gap.", "Counting from the valence-band top, the study from r²SCAN+rVV10's energies, in the same gap, has (+1/0) shallow, about 0.097 eV from the conduction-band bottom by a hydrogen-like model.", "At a charge of +1, it has 4 Zr at 2.19 to 2.25 Å, where N had 4 Zr at 2.15 Å.", "In HSE06 some of the charge is in a band at a charge of 0, so that state is left out.", "At a charge of −1 the extra electrons spread widely from each of the search's usual starting structures that settled in PBEsol, whose conduction band lies too low. So four distorted starting structures were relaxed again at a k-point where that band lies 0.48 eV higher. None gave a settled structure with those electrons localised in the gap. A DX centre isn't ruled out.", "These further numbers aren't settled. A state at a charge of 0 isn't counted, since some of the charge is in a band. If it is counted, then by HSE06's own states, at +1 and 0, (+1/0) lies 0.29 eV below the conduction-band bottom. The energy of so spread an electron depends on the cell. At its one k-point, the perfect crystal's lowest empty level lies 0.12 eV above the conduction-band bottom, and the electron gains up to 0.15 eV by exchange with itself."], "on_the_method": {"known_error": "Twenty donors' levels were 0.13 eV from measured ones on average, but the eight deeper than 0.1 eV were 0.3 off and the worst 1.2."}}, "run_times": {"this_property": ["Our DFT code, r²SCAN single point, 2 runs (6 atoms): 6 s (100 k-points) and 9 s (432 k-points) on 4 vCPUs (AMD EPYC).", "Our DFT code, r²SCAN single point with band energies, 2 runs (6 atoms, 100 k-points): 7 s (bands at 33 k-points) and 8 s (bands at 81 k-points) on 4 vCPUs (AMD EPYC).", "Our DFT code, HSE06 single point with band energies (6 atoms, 100 k-points, bands at 1 k-point): 21 s on 16 vCPUs (AMD EPYC).", "Our DFT code, r²SCAN single point with band energies (6 atoms, 169 k-points, bands at 4 k-points): 6 s on 4 vCPUs (AMD EPYC).", "Our DFT code, r²SCAN DFPT Γ-point phonons, permittivity and Born charges with their ground state (6 atoms, 169 k-points, further k-points of its own for the field's response): 14 s on 16 vCPUs (AMD EPYC).", "pydefect, finite-size charge corrections, 10 runs: 2 s each on 4 vCPUs (AMD EPYC), summing to 20 s.", "Its runs, timed or not, include those on the perfect crystal, and the semilocal search for the defect's structures."]}}